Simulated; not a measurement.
{"formula": "PrSc3(BO3)4", "space_group": "C2/c", "property": "elastic stiffness", "method": {"name": "r²SCAN, from the stresses under strains of about 1% with the atoms relaxed, at 0 K", "program": "our DFT code", "known_error": "In our tests of r²SCAN on semiconductors and insulators without moments, the bulk modulus was typically 6% from the measured one (167 crystals), and the shear modulus 4%, mostly too high (57)."}, "notes": ["The constants are the independent ones, in Voigt's notation, with x along a and y in the plane of a and b.", "The first three moduli are a polycrystal's, as Hill's means of Reuss's and Voigt's bounds, and they give the sound speeds and the Debye temperature. The hydrostatic bulk modulus is a single crystal's, in the limit of zero pressure. The minimum conductivity is Cahill's estimate of what vibrations alone would carry in the same solid fully disordered, at high temperature, and isn't the crystal's.", "An elastically stable crystal can still have unstable vibrations.", "With 4f held in the core, any softening from those electrons' order or their response to a strain is left out. In our tests on 19 such crystals of trivalent lanthanides, eight of them elements, the bulk modulus was typically 4% from the measured one.", "The remaining notes are on the crystal's structure and ground state.", "Pr is calculated as trivalent, with its 4f electrons held in the core, so their moment and levels are left out. Its PAW file is pslibrary's, regenerated with an added f projector that was set by agreement with VASP.", "Pr's filled 4f level can really lie above the anions' bands, and narrow the gap greatly.", "The gap in r²SCAN is usually too narrow, unless a real 4f level lies inside it."], "structure": {"cell": {"a": 7.723, "b": 9.862, "c": 12.039, "beta": 105.2}, "sites": [["Pr", "4e", 0, 0.0347, 0.25], ["Sc", "4e", 0, 0.5745, 0.25], ["Sc", "8f", 0.0479, 0.2503, 0.5251], ["B", "8f", 0.2018, 0.3042, 0.2261], ["B", "8f", 0.2456, 0.0246, 1.0001], ["O", "8f", 0.069, 0.2364, 0.1483], ["O", "8f", 0.0982, 0.0903, 0.9323], ["O", "8f", 0.1117, 0.4051, 0.9317], ["O", "8f", 0.1617, 0.2716, 0.7053], ["O", "8f", 0.2026, 0.4422, 0.2402], ["O", "8f", 0.2468, 0.1151, 0.4949]], "relaxed_in": "r²SCAN", "starting_structure": "a measured one from the Crystallography Open Database"}, "values": {"bulk_modulus_GPa": 158, "shear_modulus_GPa": 52.7, "young_modulus_GPa": 142, "poisson_ratio": 0.35, "elastically_stable": true, "elastic_constants_GPa": {"C11": 176, "C12": 160, "C13": 121, "C22": 316, "C23": 107, "C33": 232, "C44": 32.6, "C55": 64.6, "C66": 93.0, "C15": 9.0, "C25": 21.7, "C35": 35.0, "C46": 11.8}, "density_g_per_cm3": 3.84, "hydrostatic_bulk_modulus_GPa": 150, "bulk_modulus_bounds_GPa": [150, 166], "shear_modulus_bounds_GPa": [44.8, 60.5], "universal_anisotropy_index": 1.9, "bulk_over_shear_modulus": 3.01, "young_moduli_along_x_y_z_GPa": [70.1, 167, 136], "linear_compressibilities_along_x_y_z_per_TPa": [3.38, 0.75, 2.52], "longitudinal_sound_speed_km_per_s": 7.72, "transverse_sound_speed_km_per_s": 3.71, "mean_sound_speed_km_per_s": 4.17, "debye_temperature_K": 557, "minimum_lattice_thermal_conductivity_W_per_m_K": 1.7}, "ground_state": {"method": "r²SCAN", "program": "our DFT code", "energy_above_hull_meV_per_atom": 0, "magnetic_order_without_4f_moments": "none"}, "run_times": {"this_property": ["Our DFT code, r²SCAN relaxation in a fixed cell for the elastic constants, 9 runs (40 atoms, 45 k-points): from 23 s (3 steps) to 52 s (7 steps) on 16 vCPUs (AMD EPYC), summing to 5.3 min."]}}